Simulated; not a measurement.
{"formula": "Ba2GeO4", "space_group": "P2_1/c", "property": "Seebeck coefficient against doping and temperature", "of": {"carriers": "holes"}, "method": {"name": "Boltzmann equation at a constant relaxation time, on r²SCAN's bands with spin–orbit coupling", "program": "The DFT code and BoltzTraP2 26.3.1", "known_error": "In our only tests with gaps over 1 eV in r²SCAN, on three oxides and TiCoSb, whose gaps reach 2.2 eV, it fell short of all 14 measured coefficients, typically by a third. Our checks add no k-points between the lines that a note describes, so a value can occasionally be off by several times what they show, above all where many bands cross near an edge, as in a supercell."}, "notes": ["Each mass is that of one parabolic band with as many holes and the same conductivity or Seebeck coefficient.", "The values without an axis are for grains of all orientations side by side. In so low a symmetry the axes are the conductivity's principal ones, which are found anew at each doping and temperature.", "While one sign of carrier conducts, the coefficient depends on how the relaxation time changes with energy, and not on its length. The second set of values has scattering in proportion to the density of states, which in doped crystals missed measurements by more, nearly always falling short, and sometimes had the wrong sign.", "Doping only moves the Fermi level in the static crystal's bands, which is crude at 10²¹ per cm³. Phonon drag and polarons are left out, and whether the crystal can be so doped or so heated isn't calculated.", "The remaining notes are on the crystal's structure and ground state.", "The gap in r²SCAN is typically 20 to 30% too narrow, by our tests."], "caution": "Some of these results are doubtful; see the notes after them.", "structure": {"cell": {"a": 6.01, "b": 7.61, "c": 11.832, "beta": 118.13}, "sites": [["Ba", "4e", 0.0355, -0.0012, 0.3028], ["Ba", "4e", 0.3192, 0.658, 0.5793], ["Ge", "4e", 0.336, 0.2209, 0.5805], ["O", "4e", 0.1459, 0.1805, 0.1399], ["O", "4e", 0.231, 0.1826, 0.9269], ["O", "4e", 0.299, 0.5074, 0.073], ["O", "4e", 0.3457, 0.7222, 0.3249]], "relaxed_in": "r²SCAN", "starting_structure": "a calculated one from the Alexandria database"}, "values": {"net_doping_per_cm3": [1e+18, 1e+19, 1e+20, 1e+21], "seebeck_coefficient_microvolt_per_K": {"300 K": [678, 480, 285, 114], "600 K": [773, 575, 377, 187], "900 K": [831, 632, 434, 241]}, "seebeck_coefficient_with_scattering_by_density_of_states_microvolt_per_K": {"300 K": [614, 416, 220, 41], "600 K": [711, 512, 315, 124], "900 K": [769, 571, 373, 180]}, "seebeck_coefficient_by_axis_microvolt_per_K": {"best conducting": {"300 K": [687, 489, 294, 124], "600 K": [770, 572, 374, 180], "900 K": [814, 616, 418, 221]}, "second": {"300 K": [658, 459, 263, 81], "600 K": [750, 552, 354, 166], "900 K": [822, 623, 426, 238]}, "third": {"300 K": [714, 516, 322, 163], "600 K": [847, 649, 452, 263], "900 K": [901, 702, 504, 306]}}, "conductivity_over_relaxation_time_1e18_per_ohm_m_s": {"300 K": [0.006, 0.059, 0.57, 4.0], "600 K": [0.003, 0.03, 0.3, 2.5], "900 K": [0.002, 0.02, 0.2, 1.8]}, "conductivity_over_relaxation_time_by_axis_1e18_per_ohm_m_s": {"best conducting": {"300 K": [0.01, 0.1, 0.97, 7.3], "600 K": [0.0053, 0.053, 0.52, 4.5], "900 K": [0.0034, 0.034, 0.33, 3.0]}, "second": {"300 K": [0.0065, 0.064, 0.61, 3.7], "600 K": [0.0027, 0.027, 0.26, 2.1], "900 K": [0.0017, 0.017, 0.16, 1.5]}, "third": {"300 K": [0.0013, 0.013, 0.13, 1.0], "600 K": [0.001, 0.01, 0.1, 1.0], "900 K": [0.00099, 0.0099, 0.099, 0.97]}}, "fermi_level_below_the_valence_band_top_eV": {"300 K": [-0.15, -0.09, -0.03, 0.05], "600 K": [-0.37, -0.25, -0.13, 0.0], "900 K": [-0.61, -0.43, -0.25, -0.06]}, "conductivity_mass_in_electron_masses": {"300 K": [4.7, 4.7, 4.9, 7.0], "600 K": [9.3, 9.4, 9.5, 11], "900 K": [14, 14, 14, 15]}, "seebeck_mass_in_electron_masses": {"300 K": [4.2, 4.2, 4.2, 4.2], "600 K": [4.4, 4.4, 4.4, 4.3], "900 K": [4.5, 4.5, 4.5, 4.5]}, "highest_power_factor_over_relaxation_time_1e10_W_per_m_K2_s": {"300 K": 6.2, "600 K": 8.8, "900 K": 11}, "doping_at_that_power_factor_per_cm3": {"300 K": 4e+20, "600 K": 1e+21, "900 K": 1e+21}, "seebeck_coefficient_at_that_power_factor_microvolt_per_K": {"300 K": 177, "600 K": 187, "900 K": 241}, "gap_of_these_bands_eV": 4.88}, "ground_state": {"method": "r²SCAN", "program": "dft", "energy_above_hull_meV_per_atom": 0, "magnetic_order": "none"}, "notes_on_the_results": {"notes": ["The bands have a gap of 4.88 eV, against a gap of 4.88 eV without spin–orbit coupling.", "Within 0.3 eV of their top, the valence bands have maxima at the zone-boundary point k = (0.5, 0, 0) (one valley), at Γ (one valley, 0.07 eV lower), at the zone-boundary point k = (0.5, 0, −0.5) (one valley, 0.20 eV lower), at Γ (one valley, 0.23 eV lower) and further off at other points. Here k is in the reciprocal axes of the conventional cell. Valleys with a barrier of under 15 meV between them count as one. Where two bands cross, the interpolation can make the crossing look like a valley.", "The sums count the calculated bands' states within 1.2 eV of the band edges, with BoltzTraP2's limit on the Fermi function's argument (fd._FD_XMAX) set to 60. For the second set, our script finds the mean squared velocity at each energy in bins of 0.005 meV, on up to eight randomly shifted k-meshes.", "BoltzTraP2 interpolated the bands from 433 k-points that symmetry leaves distinct, and misses further points near the edges by about 1 meV. The crystal's lattice planes lie up to 10.4 Å apart, so each k-point near a band edge was put on a line of 12 across the zone, at right angles to those planes. As a check, the sums were repeated with lines of half as many, and with a Fourier series that is smoother from one line to the next, each time with other random shifts. That changes the given tables of Seebeck coefficients and conductivities by 3% or less, with a coefficient's size taken as at least 86 μV/K and at most 500.", "The highest power factor is sought among the dopings of 10¹⁷ to 10²¹ per cm³ that give the coefficient the carriers' own sign, and leave the Fermi level within 0.5 eV of the gap. At 600 and 900 K it is still rising at one of those limits."]}, "run_times": {"this_property": ["r²SCAN+SOC single point with band energies, 3 runs (28 atoms, 24 k-points): from 43 s (bands at 32 k-points) to 1.8 min (bands at 109 k-points) on 16 vCPUs (AMD EPYC), summing to 3.5 min.", "r²SCAN+SOC single point with band energies, 2 runs (28 atoms, 24 k-points): 1.8 min (bands at 148 k-points) and 2.0 min (bands at 149 k-points) on 16 vCPUs (Intel Xeon).", "BoltzTraP2, band interpolation and Boltzmann transport, 3 runs (28 atoms, 36 bands): from 34 s to 35 s (both of those: 433 irreducible k-points) on 4 vCPUs (AMD EPYC), summing to 1.7 min.", "BoltzTraP2, band interpolation and search for valleys (28 atoms, 36 bands, 142 irreducible k-points): 3 s on 4 vCPUs (AMD EPYC).", "Together these used 2.1 vCPU-hours."]}}